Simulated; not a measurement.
{"formula": "C6H8O4Zn", "space_group": "P-1", "property": "band gap", "method": {"name": "HSE06, without phonons or spin–orbit coupling, but for the values that name the coupling", "program": "dft"}, "notes": ["The remaining notes are on the crystal's structure and ground state.", "Another structure of this formula may hold other molecules, as an isomer does, and then isn't a form of the same compound."], "structure": {"cell": {"a": 4.813, "b": 6.594, "c": 11.42, "alpha": 106.17, "beta": 94.13, "gamma": 94.55}, "sites": [["Zn", "2i", 0.2445, 0.2034, 0.0883], ["H", "2i", 0.0859, 0.8032, 0.3346], ["H", "2i", 0.0866, 0.8377, 0.6154], ["H", "2i", 0.1971, 0.4491, 0.5663], ["H", "2i", 0.2551, 1.0009, 0.5372], ["H", "2i", 0.4333, 0.9569, 0.6683], ["H", "2i", 0.4989, 0.3118, 0.5633], ["H", "2i", 0.5087, 0.3539, 0.7851], ["H", "2i", 0.5209, 0.5831, 0.6439], ["C", "2i", 0.0496, 0.1223, 0.827], ["C", "2i", 0.1137, 0.174, 0.7097], ["C", "2i", 0.1933, 0.5639, 0.8187], ["C", "2i", 0.2304, 0.9803, 0.6275], ["C", "2i", 0.3149, 0.3761, 0.7367], ["C", "2i", 0.3867, 0.4334, 0.6206], ["O", "2i", 0.0694, 0.4508, 0.1783], ["O", "2i", 0.1678, 0.0022, 0.1788], ["O", "2i", 0.2219, 0.2008, 0.9199], ["O", "2i", 0.3469, 0.7313, 0.8766]], "relaxed_in": "r²SCAN+rVV10", "starting_structure": "a measured one from the Crystallography Open Database"}, "values": {"band_gap_eV": 6.92, "gap_type": "direct", "valence_top_at": "Γ", "conduction_bottom_at": "Γ", "least_direct_gap_eV": 6.92, "band_gap_with_spin_orbit_eV": 6.92}, "ground_state": {"method": "r²SCAN+rVV10", "program": "dft", "energy_above_hull_meV_per_atom": 102, "band_gap_eV": 5.58, "magnetic_order": "none"}, "notes_on_the_results": {"notes": ["Spin–orbit coupling doesn't change the gap in r²SCAN on this structure, and so is taken not to change HSE06's.", "The remaining notes are on the crystal's structure and ground state.", "Another structure of this formula, a measured one (COD 4106603) in space group P2/c, lies 7 meV per atom below the crystal."], "on_the_method": {"known_error": "In our tests on 19 crystals other than halides to which it gave over 6 eV, HSE06 missed the measured gap, mostly an edge of absorption, by 0.65 eV on average, and was usually too narrow."}}, "run_times": {"this_property": ["HSE06 single point with band energies (38 atoms, 24 k-points, bands at 5 k-points): 30 s on 16 vCPUs (AMD EPYC).", "r²SCAN single point, 2 runs (38 atoms): 6 s (30 k-points) and 16 s (120 k-points) on 16 vCPUs (AMD EPYC).", "r²SCAN single point with band energies, 2 runs (38 atoms, 30 k-points): 7 s (bands at 7 k-points) and 18 s (bands at 139 k-points) on 16 vCPUs (AMD EPYC).", "r²SCAN+SOC single point with band energies (38 atoms, 30 k-points, with a search for the band edges over many further k-points): 18 s on 16 vCPUs (AMD EPYC).", "Together these used 25 vCPU-minutes.", "Of these, the runs added for a study of the band edges with spin–orbit coupling (methods run: r²SCAN, r²SCAN+SOC) used 17 vCPU-minutes.", "A calculation may also rest on runs that weren't added for it."]}}